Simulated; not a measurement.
{"formula": "AgAt", "space_group": "F-43m", "property": "spin–orbit splittings at the band edges", "method": {"name": "r²SCAN with spin–orbit coupling", "program": "dft", "known_error": "In our tests on 11 semiconductors with no atom heavier than tellurium, r²SCAN's split-off energies were typically 5% under the measured ones (in Carrier and Wei, arXiv:cond-mat/0403409), while its gaps are usually too narrow, and its spin splittings have had only one test against measurement (Sakano et al., arXiv:1205.3005)."}, "notes": ["The bands, and so the gap, were made self-consistent with spin–orbit coupling, with no atom moved.", "The remaining notes are on the crystal's structure and ground state.", "Nearly all the compounds of At from which the hull is built are copies of like elements' compounds, so a missing competing phase is likelier than usual.", "Spin–orbit coupling, left out unless a result names it, is strong in At. In our r²SCAN tests it raised four astatides' formation energies by 0.2 eV per At atom, lowered KAtF₄'s by as much, and narrowed the astatides' gaps by up to 0.9 eV.", "The ground state's two gaps alone don't show whether spin–orbit coupling has inverted the bands.", "With spin–orbit coupling a gap in r²SCAN+rVV10 is usually too narrow, unless the bands are inverted, so it needn't be nearer the real one than the gap without."], "caution": "Some of these results are doubtful; see the notes after them.", "values": {"r²SCAN_gap_without_the_coupling_eV": 0.89, "r²SCAN_gap_with_the_coupling_eV": 0.17, "valence_top_at": "Γ", "conduction_bottom_at": "Γ", "valence_spin_splitting_meV": 4, "conduction_spin_splitting_meV": 0, "conduction_spin_splitting_coefficient_α_eV_Å": "under 0.05"}, "structure": {"cell": {"a": 6.697}, "sites": [["Ag", "4a", 0, 0, 0], ["At", "4c", 0.25, 0.25, 0.25]], "relaxed_in": "r²SCAN+rVV10", "starting_structure": "a guess, made by putting other elements into another crystal's structure, with its cell estimated from like compounds, by learned potentials and a fit to DFT's volumes"}, "ground_state": {"method": "r²SCAN+rVV10", "program": "dft", "energy_above_hull_meV_per_atom": 60, "magnetic_order": "none"}, "notes_on_the_results": {"notes": ["In so narrow a gap the coupling may have inverted the bands, which this calculation doesn't check.", "Without the coupling, the valence edge at Γ is a threefold level. With it, the edge there is fourfold, counting spins, and a twofold level lies 2.11 eV lower. That is large beside the gap at that point, which is 174 meV with the coupling and 888 meV without it. So the bands are near an inversion, and it isn't counted as a split-off energy.", "Without the coupling, the conduction edge isn't a threefold level that lies clear of the other bands, so it gets no split-off energy.", "Spins at the valence edge: the band's two branches lie 3.6 meV apart. The edge lies 0.017 Å⁻¹ from Γ, where time reversal makes them meet, and under 1 meV higher than the band there. At Γ the level is fourfold, or nearly, so no one linear coefficient describes it. In the directions that were tried, a step of 0.004 Å⁻¹ parts the two levels nearest the gap as an α of up to 0.10 eV Å would, which doesn't count.", "Spins at the conduction edge: the band's two branches lie within 1 meV of each other. Near Γ they have no splitting that is linear in k, or one with a coefficient under 0.05 eV Å.", "The remaining notes are on the crystal's structure and ground state.", "The crystal lies 60 meV per atom above another structure of this formula, one built by analogy with a form of AgI, in space group P6_3mc.", "At its size, the gap in r²SCAN+rVV10 is typically 20 to 40% too narrow, by our tests, and can be under half the real one."]}, "run_times": {"this_property": ["r²SCAN single point, 2 runs (2 atoms): 2 s (5×5×5 k-mesh) and 3 s (8×8×8 k-mesh) on 4 vCPUs (Intel Xeon).", "r²SCAN single point with band energies, 2 runs (2 atoms, 7×7×7 k-mesh): 2 s (bands at 2 k-points) and 9 s (bands at 68 k-points) on 4 vCPUs (Intel Xeon).", "r²SCAN+SOC single point with band energies (2 atoms, 6×6×6 k-mesh, with a search for the band edges over many further k-points): 20 s on 4 vCPUs (Intel Xeon).", "Together these used 2.4 vCPU-minutes."]}}